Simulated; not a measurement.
{"defect": "Al in place of Si", "place": "9.9 Å from the electrode's outer plane at interface 2 and 0.9 Å from the boundary between the oxides, in the amorphous SiO₂", "stack": "amorphous HfO₂ and amorphous SiO₂ between TiN(001) electrodes with 1.7 more O per nm²", "series": ["Al in place of the oxide's cation, in a stack of amorphous HfO₂ and amorphous SiO₂ between TiN(001) electrodes with 1.7 more O per nm², by its depth", "Impurities in place of the oxide's cation beside the boundary between the oxides, in the film of interface 2, in a stack of amorphous HfO₂ and amorphous SiO₂ between TiN(001) electrodes with 1.7 more O per nm², by the element"], "model": "The clean cell has 311 atoms and an area of 116 Å², with sides of 10.8 and 10.8 Å. It repeats the electrode and the oxide with no vacuum, so it's a shorted capacitor with two interfaces, whose outer planes of metal are 23.0 Å apart. The amorphous HfO₂ lies at interface 1 and reaches 12.2 Å from it, and the amorphous SiO₂ at interface 2. The electrode is 5 atomic planes of rock-salt TiN(001). It has r²SCAN's lattice. The oxide has 2 O atoms beyond its formula for each interface. So thin a glass lies partly in layers along the electrodes. The clean stack has fields of its own, which a charged defect feels: its bands fall towards the boundary between the oxides from both sides, by about 1.2 eV through the SiO₂. The learned potential PET-MAD melted the oxide and cooled it over 19 ps to its bulk's density, with springs that kept the electrode whole, the silica fully bonded and the layers from mixing. r²SCAN took the lowest of 3 such stacks, tried 56 local disturbances on it (none of the last round lowered it by over 0.06 eV), and relaxed its atoms and period. It is one model, and a real interface has many structures. A barrier comes from a straight line through the oxide's inner potentials, extended towards the metal, though in a glass they can bend. ", "method": "Plane-wave PAW DFT, with waves that fade out about a cutoff of 510 eV and end at 561, a shifted 2×2×1 k-mesh and 0.2 eV of Gaussian smearing, extrapolated to none. The meta-GGA r²SCAN and the screened hybrid HSE06 each relaxed all the atoms, and the meta-GGA LAK is a single point on r²SCAN's structures. Each functional's last run had a search for lower electronic states, and a free spin unless a note says otherwise. A hybrid gives the oxide the widest gap of these, and is the least suited to the metal. The learned potential PET-MAD relaxed 15 starts at this site. r²SCAN relaxed 3 of the resulting forms, and then the lowest with its ions moved as for a higher and a lower charge. HSE06 began from r²SCAN's lowest, from any near rival of another charge, and with those moves if a level lay near the Fermi level. Before r²SCAN's lowest form was chosen, another learned potential relaxed 64 distortions of the best so far, and r²SCAN relaxed 1 of the new forms that it gave. The lattice is the clean stack's. Every formation energy includes r²SCAN's step to a 4×4×1 mesh, which is +0.00 eV. The oxide's band edges are its bulk's in the same functional, lined up by the potential at its inner atoms. A glass's lie in the tails of its bands. The cell is neutral, so any charge on the defect comes from the electrodes, whose Fermi level sets it. Every value is for this cell's 8.6 × 10¹³ defects per cm², with no correction to a lone defect. Inside the oxide that density favours smaller charges, lowers a positive defect's levels and raises a negative one's. No value has vibrations or temperature.", "known_errors": "Against 10 measured barriers for electrons, in stacks with stoichiometric interfaces, HSE06 was 1.34 eV off on average (42% of their size), mostly too low. That failed our check, as it did no better between like cases than predicting no change. Against 8 measured barriers for electrons, in stacks with oxidised interfaces, HSE06 was 0.80 eV off on average (25% of their size), mostly too low. That failed our check, as it did no better between like cases than predicting no change. A defect's shift of the barrier had the measured sign in 9 of 9 cases in HSE06, as a median over sites, though 7 of those medians were under 0.1 eV. No formation energy or size of a shift was checked. Where this model's barriers differ from a real gate's, a defect inside the oxide can take another charge there, and its energy differs by about its charge times that. In r²SCAN, doubling the cell's area (at one k-point) lowered the formation energies of charged defects inside the oxide by 0.07 to 0.21 eV in HfO₂ (four cases, averaging 3.5% of their mean size) and by 0.4 to 0.5 eV in SiO₂ (three, 23%). It moved two in amorphous Al₂O₃ by −0.1 and +0.7 eV, the second of which had rebuilt the small cell's glass, and two at an interface by up to 0.06 eV. A harder search, from other random starts, agreed within 0.02 eV in 22 of 23 sampled cases, and lowered one O vacancy in a glass by 1.4 eV (23%). Both used only PET-MAD. Further starts from another learned potential lowered 5 of 50 cases by over 0.1 eV, by a median of 0.4 eV (19%) and up to 4.8, and the method says whether this case had those. No search annealed, so a lower form can still be missed, above all in a glass.", "notes": ["In HSE06 and r²SCAN the bonding also changed over 5 Å from the defect (7 bonds), which is particular to this model, and the bands' shifts include that dipole. Atoms there moved by up to 1.0 Å, so in another cell the energy could differ by half an eV or more.", "By a continuum model that is good to about a factor of two, with a charge of −1 its periodic copies raise the formation energy by roughly 0.1 eV, against a lone defect's between the same electrodes."], "conventions": "A formation energy exchanges atoms with fcc Al and Si. A solid element has its r²SCAN structure and no spin, and a hybrid's energy for a metal is a doubtful zero. Edges and peaks count from the Fermi level, and the near atoms' places from the defect, with z rising through the oxide from interface 1 to 2. The barrier runs from the Fermi level to the oxide's conduction edge, and HSE06's is for its own relaxed stack. The bands' shift fades towards a far electrode because the two are shorted. A peak is one in the density of Kohn–Sham states on the oxide's atoms near the defect, between −5 and +2.8 eV, and isn't a charge transition level. An orbital of both spins that lay wholly on those atoms would count as two states. The defect's charge state counts from the clean site, and is inferred from the count of electrons, the spin and the electrode's gain of Bader electrons, where those agree. Other charge states are given if they were found within 0.7 eV in r²SCAN, or 0.35 in HSE06. The electrode's gain is a tenth to four fifths of the charge, since the oxide's polarisation offsets part of it, and its outer layer can take part.", "the_site_in_the_clean_stack_in_r²SCAN": [{"atom": "Si300", "bonds_angstrom": ["O 1.60", "O 1.64", "O 1.64", "O 1.64"], "bader_charge": 3.32}], "inferred_charge_state": {"HSE06": "−1", "LAK": "−1", "r²SCAN": "−1"}, "electron_barrier_of_the_clean_interface_eV": {"HSE06": 2.99, "LAK": 2.54, "r²SCAN": 2.8}, "agreement_of_the_functionals": {"formation_energy": "the same sign in all, with a spread of 0.19 eV, or 8% of its mean size"}, "relaxed_structure": {"HSE06": {"bonds_angstrom": {"Al312": {"O267": 1.71, "O167": 1.79, "O187": 1.83, "O168": 1.86, "O291": 2.08}}, "new_bonds_between_host_atoms_angstrom": {"O146–Hf228": 2.62, "O150–Hf220": 1.97, "O154–Hf215": 2.35, "Hf182–O288": 2.32, "Hf220–O247": 2.28, "O225–Hf229": 2.05}, "broken_bonds_angstrom": {"O134–Hf220": 3.45, "O144–Hf182": 3.11, "O150–Hf229": 3.22, "O184–Hf220": 3.44, "Hf215–O234": 3.13, "O225–Hf228": 3.92, "Hf229–O247": 3.3}, "largest_move_of_a_host_atom_angstrom": {"within 5 Å": 1.21, "beyond": 0.97}, "near_atoms_angstrom": {"Al312": [0.0, 0.0, 0.0], "O267": [-0.34, -0.17, 1.66], "O167": [0.39, 1.43, -1.01], "O187": [-1.59, -0.66, -0.62], "O168": [0.78, -1.04, -1.33], "O291": [2.0, 0.34, 0.46], "Hf190": [2.25, 0.38, -1.59], "Hf229": [-0.88, -1.82, -2.18], "Si298": [0.4, -1.03, 2.77], "Si294": [2.74, 0.41, 1.9], "O301": [0.62, -2.53, 2.17], "Hf131": [-3.22, 0.35, -1.34], "O248": [1.9, -0.42, 3.0], "O225": [-1.99, -0.29, -2.99], "Hf228": [0.3, 2.83, -2.38], "O264": [-0.27, 3.45, 1.73], "O237": [-2.26, -3.22, 0.37]}}, "r²SCAN": {"bonds_angstrom": {"Al312": {"O267": 1.7, "O167": 1.79, "O187": 1.82, "O168": 1.86, "O291": 2.1}}, "new_bonds_between_host_atoms_angstrom": {"O146–Hf228": 2.67, "O150–Hf220": 1.96, "O154–Hf215": 2.38, "Hf182–O288": 2.32, "Hf220–O247": 2.3, "O225–Hf229": 2.06}, "broken_bonds_angstrom": {"O134–Hf220": 3.43, "Hf136–O194": 2.99, "O144–Hf182": 3.1, "O150–Hf229": 3.21, "O184–Hf220": 3.44, "Hf215–O234": 3.11, "O225–Hf228": 3.9}, "largest_move_of_a_host_atom_angstrom": {"within 5 Å": 1.22, "beyond": 0.94}}}, "other_minima_without_the_electronic_search": {"HSE06": [{"eV_higher": 0.61, "bonded_to": "four O"}], "r²SCAN": [{"eV_higher": 0.42, "bonded_to": "four O"}, {"eV_higher": 0.47, "bonded_to": "four O"}]}, "electrons": {"HSE06": {"oxide_edges_nearest_the_defect_in_the_clean_stack_eV": {"valence": -5.53, "conduction": 1.95}, "those_edges_as_the_layer_of_defects_shifts_them_eV": {"valence": -4.93, "conduction": 2.55}, "peaks_that_it_adds_in_that_gap": [{"eV": -4.62, "state": "filled", "states_on_the_near_atoms": 6.1, "mostly_on": ["O267", "O167", "O291", "O168"]}, {"eV": 2.12, "state": "empty", "states_on_the_near_atoms": 0.5, "mostly_on": ["Hf229", "O237", "O168"]}], "bader_electrons_gained_by_the_electrode": -0.4, "bader_charges": {"Al312": 2.58, "O267": -1.67, "O167": -1.48, "O187": -1.45, "O168": -1.43, "O291": -1.59}, "their_changes_from_the_clean_stack": {"O267": 0.0, "O167": 0.07, "O187": 0.09, "O168": 0.09, "O291": -0.09}, "spin_on_the_near_atoms_muB": 0.0, "shift_of_the_oxide's_bands_eV_by_distance_from_that_interface": {"4 Å": 0.25, "8 Å": 0.58, "13 Å": 0.55, "16 Å": 0.38, "19 Å": 0.24}}, "LAK": {"oxide_edges_nearest_the_defect_in_the_clean_stack_eV": {"valence": -4.79, "conduction": 1.43}, "those_edges_as_the_layer_of_defects_shifts_them_eV": {"valence": -4.09, "conduction": 2.13}, "peaks_that_it_adds_in_that_gap": [{"eV": -3.6, "state": "filled", "states_on_the_near_atoms": 4.0, "mostly_on": ["O267", "O187", "O167", "O168"]}, {"eV": 1.83, "state": "empty", "states_on_the_near_atoms": 0.6, "mostly_on": ["Hf229", "O168", "O237"]}], "bader_electrons_gained_by_the_electrode": -0.4, "bader_charges": {"Al312": 2.6, "O267": -1.69, "O167": -1.49, "O187": -1.46, "O168": -1.44, "O291": -1.6}, "their_changes_from_the_clean_stack": {"O267": 0.0, "O167": 0.07, "O187": 0.1, "O168": 0.1, "O291": -0.08}, "spin_on_the_near_atoms_muB": 0.0, "shift_of_the_oxide's_bands_eV_by_distance_from_that_interface": {"4 Å": 0.27, "8 Å": 0.63, "13 Å": 0.63, "16 Å": 0.38, "19 Å": 0.24}}, "r²SCAN": {"oxide_edges_nearest_the_defect_in_the_clean_stack_eV": {"valence": -4.64, "conduction": 1.72}, "those_edges_as_the_layer_of_defects_shifts_them_eV": {"valence": -3.96, "conduction": 2.41}, "peaks_that_it_adds_in_that_gap": [{"eV": -3.46, "state": "filled", "states_on_the_near_atoms": 4.2, "mostly_on": ["O267", "O187", "O167", "O168"]}, {"eV": 1.8, "state": "empty", "states_on_the_near_atoms": 0.5, "mostly_on": ["Hf229", "O168", "O237"]}], "bader_electrons_gained_by_the_electrode": -0.39, "bader_charges": {"Al312": 2.59, "O267": -1.68, "O167": -1.47, "O187": -1.44, "O168": -1.42, "O291": -1.59}, "their_changes_from_the_clean_stack": {"O267": 0.0, "O167": 0.07, "O187": 0.1, "O168": 0.1, "O291": -0.09}, "spin_on_the_near_atoms_muB": 0.0, "shift_of_the_oxide's_bands_eV_by_distance_from_that_interface": {"4 Å": 0.26, "8 Å": 0.62, "13 Å": 0.6, "16 Å": 0.37, "19 Å": 0.23}}}, "run_times": ["search of the defect's forms with the learned potential PET-MAD (311 atoms): 275 s on 16 vCPUs (AMD EPYC).", "relaxation with r²SCAN, 2 runs (311 atoms): 142 to 565 s each on 16 vCPUs (AMD EPYC).", "single point with r²SCAN, 5 runs (311 atoms): 472 to 1,501 s each on 32 vCPUs (AMD EPYC).", "relaxation with r²SCAN, 6 runs (311 atoms): 822 to 2,151 s each on 32 vCPUs (AMD EPYC 9755, Intel Xeon).", "relaxations with a learned potential, and not DFT (311 atoms): 16 s on one shared H100.", "single point with HSE06, 2 runs (311 atoms): 287 to 339 s each on one H100.", "relaxation with HSE06, 3 runs (311 atoms): 56 to 81 s each on one H100.", "single point with HSE06 (311 atoms): 262 s on one H200.", "relaxation with HSE06 (311 atoms): 1,818 s on 32 vCPUs (Intel Xeon).", "single point with LAK, 3 runs (311 atoms): 738 to 1,116 s each on 32 vCPUs (AMD EPYC)."]}